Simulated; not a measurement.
{"material": "amorphous Sc₀.₆Sn₀.₄O₁.₇ on 4H-SiC", "family": "amorphous insulators on GaN and silicon carbide", "design": {"channel": "4H-SiC", "host": "Sc", "guest": "Sn", "share": 0.4, "nitrogen": 0}, "what": "one periodic stack of amorphous Sc₀.₆Sn₀.₄O₁.₇ and 4H-SiC(0001), with two interfaces", "formula": "Sc22Sn15C120H24O75Si120", "method": "Quenched from the melt with the learned potential PET-MAD, and partly relaxed in r²SCAN with the channel's inner planes held. The barriers use this stack's line-up, HSE06 edges for the channel, and dielectric-dependent PBE0 edges for the vibrating glass. The channel is two mirrored halves, whose backs are capped with hydrogen and face each other across a gap.", "check_against_measurements": {"summary": "Barriers for holes were compared with 18 photoemission values from three groups, mostly of simple oxides on GaN. A change of insulator within one group's values was 0.63 eV off, against 1.03 eV for predicting no change, but among the metal oxides alone it was hardly better than predicting no change. Barriers for electrons failed the same check (1.6 eV off, no better than no change), and oxynitrides, the interface's own dipole and the other properties are unchecked.", "properties": {"barrier for holes": {"bar": "missed, with an error in a change of 0.63 eV, where 0.5 was allowed and predicting no change gives 1.03", "least_change_taken_as_resolved": "0.65 eV"}}, "failed": {"barrier for electrons": "an error in a change of 1.63 eV, against a bar of 0.50 and 1.60 for predicting no change"}}, "known_limit": "Against 12 measured cases on GaN and SiC, ten of this method's conduction edges were within about 0.8 eV, as often high as low. MgO's was about 3 eV too low, and that of an oxide of Al and Ti 1.5 eV too high. So a change in the barrier for electrons between insulators was no better than predicting none.", "caveats": ["By our own rule, a cell is partly crystallised if its cations' strongest Bragg peak is over half a perfect crystal's. Glassy ones have 0.15 to 0.4 of it, and some lie between.", "The hybrid's gaps of these glasses can miss those of real films by about 2 eV either way. Silica's is 9.9 eV against a measured 8.9 (Afanas'ev and Stesmans, 2000), and MgO's barriers on GaN are 2.3 eV for holes and 0.1 for electrons, against a measured 1.2 and 2.8 (Supardan and colleagues, 2019)."], "quench_ps": 13.8, "partly_crystallised": false, "strongest_bragg_peak_of_the_cations": 0.319, "barriers_ev": {"electrons": null, "holes": null}, "r2scan_gap_at_one_k_point_ev": 0.169, "largest_force_left_ev_angstrom": 0.192, "structure_from_learned_potential": {"lattice_angstrom": [[9.228, 5.328, 0.0], [-9.228, 5.328, 0.0], [0.0, 0.0, 46.219]], "sites_fractional": [["Si", 0.9981, 0.5011, 0.594], ["Si", 0.1688, 0.8357, 0.5943], ["Si", 0.0012, 0.0048, 0.5931], ["Si", 0.1665, 0.3364, 0.5927], ["Si", 0.331, 0.6707, 0.5941], ["Si", 0.3312, 0.1692, 0.5919], ["Si", 0.5002, 0.5052, 0.5936], ["Si", 0.6664, 0.8375, 0.5936], ["Si", 0.4988, 0.0035, 0.593], ["Si", 0.6669, 0.3392, 0.5933], ["Si", 0.8331, 0.6713, 0.5937], ["Si", 0.8354, 0.1717, 0.5933], ["C", 0.1652, 0.6681, 0.5798], ["C", 0.333, 0.0016, 0.5789], ["C", 0.1652, 0.1694, 0.5785], ["C", 0.3332, 0.5045, 0.5798], ["C", 0.4993, 0.8362, 0.5796], ["C", 0.5003, 0.3379, 0.5792], ["C", 0.667, 0.6714, 0.5792], ["C", 0.8332, 0.0034, 0.5795], ["C", 0.6675, 0.1709, 0.5799], ["C", 0.8329, 0.5041, 0.5795], ["C", 0.0019, 0.8372, 0.5803], ["C", 0.9996, 0.3357, 0.5789], ["Si", 0.1664, 0.6668, 0.5391], ["Si", 0.333, 0.9997, 0.5386], ["Si", 0.166, 0.1669, 0.5384], ["Si", 0.3333, 0.501, 0.539], ["Si", 0.4997, 0.8335, 0.5389], ["Si", 0.5004, 0.3345, 0.5387], ["Si", 0.6667, 0.6674, 0.5388], ["Si", 0.8332, 0.0005, 0.5388], ["Si", 0.6669, 0.1675, 0.5389], ["Si", 0.8331, 0.5007, 0.5389], ["Si", 0.0005, 0.834, 0.5391], ["Si", 0.9998, 0.3336, 0.5386], ["C", 0.1667, 0.5, 0.5249], ["C", 0.3333, 0.8333, 0.5249], ["C", 0.1667, 1.0, 0.5249], ["C", 0.3333, 0.3333, 0.5249], ["C", 0.5, 0.6667, 0.5249], ["C", 0.5, 0.1667, 0.5249], ["C", 0.6667, 0.5, 0.5249], ["C", 0.8333, 0.8333, 0.5249], ["C", 0.6667, 1.0, 0.5249], ["C", 0.8333, 0.3333, 0.5249], ["C", 0.0, 0.6667, 0.5249], ["C", 0.0, 0.1667, 0.5249], ["Si", 0.1667, 0.5, 0.484], ["Si", 0.3333, 0.8333, 0.484], ["Si", 0.1667, 1.0, 0.484], ["Si", 0.3333, 0.3333, 0.484], ["Si", 0.5, 0.6667, 0.484], ["Si", 0.5, 0.1667, 0.484], ["Si", 0.6667, 0.5, 0.484], ["Si", 0.8333, 0.8333, 0.484], ["Si", 0.6667, 1.0, 0.484], ["Si", 0.8333, 0.3333, 0.484], ["Si", 0.0, 0.6667, 0.484], ["Si", 0.0, 0.1667, 0.484], ["C", 0.1667, 0.6667, 0.4703], ["C", 0.3333, 0.0, 0.4703], ["C", 0.1667, 0.1667, 0.4703], ["C", 0.3333, 0.5, 0.4703], ["C", 0.5, 0.8333, 0.4703], ["C", 0.5, 0.3333, 0.4703], ["C", 0.6667, 0.6667, 0.4703], ["C", 0.8333, 0.0, 0.4703], ["C", 0.6667, 0.1667, 0.4703], ["C", 0.8333, 0.5, 0.4703], ["C", 0.0, 0.8333, 0.4703], ["C", 0.0, 0.3333, 0.4703], ["Si", 0.1667, 0.6667, 0.4295], ["Si", 0.3333, 0.0, 0.4295], ["Si", 0.1667, 0.1667, 0.4295], ["Si", 0.3333, 0.5, 0.4295], ["Si", 0.5, 0.8333, 0.4295], ["Si", 0.5, 0.3333, 0.4295], ["Si", 0.6667, 0.6667, 0.4295], ["Si", 0.8333, 0.0, 0.4295], ["Si", 0.6667, 0.1667, 0.4295], ["Si", 0.8333, 0.5, 0.4295], ["Si", 0.0, 0.8333, 0.4295], ["Si", 0.0, 0.3333, 0.4295], ["C", 1.0, 0.5, 0.416], ["C", 0.1667, 0.8333, 0.416], ["C", 0.0, 0.0, 0.416], ["C", 0.1667, 0.3333, 0.416], ["C", 0.3333, 0.6667, 0.416], ["C", 0.3333, 0.1667, 0.416], ["C", 0.5, 0.5, 0.416], ["C", 0.6667, 0.8333, 0.416], ["C", 0.5, 1.0, 0.416], ["C", 0.6667, 0.3333, 0.416], ["C", 0.8333, 0.6667, 0.416], ["C", 0.8333, 0.1667, 0.416], ["Si", 1.0, 0.5, 0.375], ["Si", 0.1667, 0.8333, 0.375], ["Si", 0.0, 0.0, 0.375], ["Si", 0.1667, 0.3333, 0.375], ["Si", 0.3333, 0.6667, 0.375], ["Si", 0.3333, 0.1667, 0.375], ["Si", 0.5, 0.5, 0.375], ["Si", 0.6667, 0.8333, 0.375], ["Si", 0.5, 1.0, 0.375], ["Si", 0.6667, 0.3333, 0.375], ["Si", 0.8333, 0.6667, 0.375], ["Si", 0.8333, 0.1667, 0.375], ["C", 0.1667, 0.6667, 0.3614], ["C", 0.3333, 0.0, 0.3614], ["C", 0.1667, 0.1667, 0.3614], ["C", 0.3333, 0.5, 0.3614], ["C", 0.5, 0.8333, 0.3614], ["C", 0.5, 0.3333, 0.3614], ["C", 0.6667, 0.6667, 0.3614], ["C", 0.8333, 0.0, 0.3614], ["C", 0.6667, 0.1667, 0.3614], ["C", 0.8333, 0.5, 0.3614], ["C", 0.0, 0.8333, 0.3614], ["C", 0.0, 0.3333, 0.3614], ["H", 0.1667, 0.6667, 0.3382], ["H", 0.3333, 0.0, 0.3382], ["H", 0.1667, 0.1667, 0.3382], ["H", 0.3333, 0.5, 0.3382], ["H", 0.5, 0.8333, 0.3382], ["H", 0.5, 0.3333, 0.3382], ["H", 0.6667, 0.6667, 0.3382], ["H", 0.8333, 0.0, 0.3382], ["H", 0.6667, 0.1667, 0.3382], ["H", 0.8333, 0.5, 0.3382], ["H", 0.0, 0.8333, 0.3382], ["H", 0.0, 0.3333, 0.3382], ["Si", 0.9995, 0.5016, 0.0], ["Si", 0.1662, 0.8351, 0.9995], ["Si", 0.9969, 0.9991, 0.9993], ["Si", 0.1651, 0.3323, 0.9988], ["Si", 0.3294, 0.6677, 0.9977], ["Si", 0.3316, 0.1671, 0.9995], ["Si", 0.5002, 0.4985, 0.9993], ["Si", 0.6647, 0.8305, 0.9996], ["Si", 0.4998, 0.0001, 0.9993], ["Si", 0.6658, 0.3326, 0.9992], ["Si", 0.8337, 0.6662, 0.9996], ["Si", 0.8315, 0.1677, 0.9993], ["C", 0.1654, 0.6677, 0.0136], ["C", 0.333, 0.0012, 0.0133], ["C", 0.1644, 0.1661, 0.0133], ["C", 0.3322, 0.5005, 0.012], ["C", 0.4979, 0.8315, 0.0129], ["C", 0.4986, 0.3323, 0.0137], ["C", 0.6657, 0.6654, 0.0138], ["C", 0.8308, 0.9998, 0.0132], ["C", 0.6662, 0.1667, 0.0136], ["C", 0.8327, 0.4994, 0.0135], ["C", 0.9993, 0.8345, 0.0134], ["C", 0.9994, 0.3339, 0.0132], ["Si", 0.1666, 0.6669, 0.0541], ["Si", 0.3333, 0.0004, 0.054], ["Si", 0.1663, 0.1666, 0.054], ["Si", 0.3331, 0.5003, 0.0535], ["Si", 0.4994, 0.8326, 0.0538], ["Si", 0.4998, 0.3331, 0.0541], ["Si", 0.6664, 0.6663, 0.0542], ["Si", 0.8328, 1.0, 0.054], ["Si", 0.6666, 0.1667, 0.0541], ["Si", 0.8332, 0.4998, 0.0541], ["Si", 0.9999, 0.8336, 0.0541], ["Si", 1.0, 0.3334, 0.054], ["C", 0.1667, 0.5, 0.068], ["C", 0.3333, 0.8333, 0.068], ["C", 0.1667, 1.0, 0.068], ["C", 0.3333, 0.3333, 0.068], ["C", 0.5, 0.6667, 0.068], ["C", 0.5, 0.1667, 0.068], ["C", 0.6667, 0.5, 0.068], ["C", 0.8333, 0.8333, 0.068], ["C", 0.6667, 1.0, 0.068], ["C", 0.8333, 0.3333, 0.068], ["C", 0.0, 0.6667, 0.068], ["C", 0.0, 0.1667, 0.068], ["Si", 0.1667, 0.5, 0.109], ["Si", 0.3333, 0.8333, 0.109], ["Si", 0.1667, 1.0, 0.109], ["Si", 0.3333, 0.3333, 0.109], ["Si", 0.5, 0.6667, 0.109], ["Si", 0.5, 0.1667, 0.109], ["Si", 0.6667, 0.5, 0.109], ["Si", 0.8333, 0.8333, 0.109], ["Si", 0.6667, 1.0, 0.109], ["Si", 0.8333, 0.3333, 0.109], ["Si", 0.0, 0.6667, 0.109], ["Si", 0.0, 0.1667, 0.109], ["C", 0.1667, 0.6667, 0.1226], ["C", 0.3333, 0.0, 0.1226], ["C", 0.1667, 0.1667, 0.1226], ["C", 0.3333, 0.5, 0.1226], ["C", 0.5, 0.8333, 0.1226], ["C", 0.5, 0.3333, 0.1226], ["C", 0.6667, 0.6667, 0.1226], ["C", 0.8333, 0.0, 0.1226], ["C", 0.6667, 0.1667, 0.1226], ["C", 0.8333, 0.5, 0.1226], ["C", 0.0, 0.8333, 0.1226], ["C", 0.0, 0.3333, 0.1226], ["Si", 0.1667, 0.6667, 0.1634], ["Si", 0.3333, 0.0, 0.1634], ["Si", 0.1667, 0.1667, 0.1634], ["Si", 0.3333, 0.5, 0.1634], ["Si", 0.5, 0.8333, 0.1634], ["Si", 0.5, 0.3333, 0.1634], ["Si", 0.6667, 0.6667, 0.1634], ["Si", 0.8333, 0.0, 0.1634], ["Si", 0.6667, 0.1667, 0.1634], ["Si", 0.8333, 0.5, 0.1634], ["Si", 0.0, 0.8333, 0.1634], ["Si", 0.0, 0.3333, 0.1634], ["C", 1.0, 0.5, 0.1769], ["C", 0.1667, 0.8333, 0.1769], ["C", 0.0, 0.0, 0.1769], ["C", 0.1667, 0.3333, 0.1769], ["C", 0.3333, 0.6667, 0.1769], ["C", 0.3333, 0.1667, 0.1769], ["C", 0.5, 0.5, 0.1769], ["C", 0.6667, 0.8333, 0.1769], ["C", 0.5, 1.0, 0.1769], ["C", 0.6667, 0.3333, 0.1769], ["C", 0.8333, 0.6667, 0.1769], ["C", 0.8333, 0.1667, 0.1769], ["Si", 1.0, 0.5, 0.2179], ["Si", 0.1667, 0.8333, 0.2179], ["Si", 0.0, 0.0, 0.2179], ["Si", 0.1667, 0.3333, 0.2179], ["Si", 0.3333, 0.6667, 0.2179], ["Si", 0.3333, 0.1667, 0.2179], ["Si", 0.5, 0.5, 0.2179], ["Si", 0.6667, 0.8333, 0.2179], ["Si", 0.5, 1.0, 0.2179], ["Si", 0.6667, 0.3333, 0.2179], ["Si", 0.8333, 0.6667, 0.2179], ["Si", 0.8333, 0.1667, 0.2179], ["C", 0.1667, 0.6667, 0.2315], ["C", 0.3333, 0.0, 0.2315], ["C", 0.1667, 0.1667, 0.2315], ["C", 0.3333, 0.5, 0.2315], ["C", 0.5, 0.8333, 0.2315], ["C", 0.5, 0.3333, 0.2315], ["C", 0.6667, 0.6667, 0.2315], ["C", 0.8333, 0.0, 0.2315], ["C", 0.6667, 0.1667, 0.2315], ["C", 0.8333, 0.5, 0.2315], ["C", 0.0, 0.8333, 0.2315], ["C", 0.0, 0.3333, 0.2315], ["H", 0.1667, 0.6667, 0.2547], ["H", 0.3333, 0.0, 0.2547], ["H", 0.1667, 0.1667, 0.2547], ["H", 0.3333, 0.5, 0.2547], ["H", 0.5, 0.8333, 0.2547], ["H", 0.5, 0.3333, 0.2547], ["H", 0.6667, 0.6667, 0.2547], ["H", 0.8333, 0.0, 0.2547], ["H", 0.6667, 0.1667, 0.2547], ["H", 0.8333, 0.5, 0.2547], ["H", 0.0, 0.8333, 0.2547], ["H", 0.0, 0.3333, 0.2547], ["O", 0.1662, 0.3353, 0.6276], ["O", 0.6829, 0.1486, 0.7883], ["O", 0.8545, 0.0224, 0.6769], ["O", 0.9858, 0.4869, 0.6283], ["O", 0.4845, 0.1516, 0.9104], ["O", 0.6122, 0.494, 0.9104], ["Sn", 0.8287, 0.3256, 0.765], ["Sc", 0.8185, 0.9999, 0.9382], ["O", 0.8392, 0.1741, 0.6294], ["O", 0.281, 0.6575, 0.7512], ["O", 0.4844, 0.4939, 0.7312], ["O", 0.9929, 0.0046, 0.9639], ["Sc", 0.1532, 0.1513, 0.9363], ["O", 0.4577, 0.8276, 0.7925], ["O", 0.315, 0.6707, 0.9627], ["O", 0.497, 0.3426, 0.677], ["O", 0.6, 0.9643, 0.85], ["Sc", 0.484, 0.9727, 0.9238], ["O", 0.6596, 0.3172, 0.7416], ["Sn", 0.274, 0.6279, 0.7964], ["O", 0.8305, 0.5081, 0.6799], ["O", 0.2801, 0.7075, 0.8389], ["O", 0.2094, 0.4299, 0.8033], ["Sc", 0.6852, 0.6578, 0.9404], ["O", 0.1126, 0.1111, 0.8072], ["Sc", 0.4601, 0.4598, 0.8827], ["O", 0.5018, 0.9989, 0.9647], ["Sn", 0.1821, 0.5256, 0.7173], ["O", 0.6666, 0.8462, 0.629], ["O", 0.1666, 0.8364, 0.9644], ["Sc", 0.9458, 0.1663, 0.7209], ["O", 0.021, 0.037, 0.734], ["O", 0.7943, 0.8214, 0.9107], ["O", 0.6675, 0.682, 0.6745], ["O", 0.3782, 0.3016, 0.7864], ["O", 0.7421, 0.133, 0.7296], ["O", 0.9788, 0.4817, 0.7323], ["O", 0.9976, 0.6957, 0.8523], ["O", 0.509, 0.6561, 0.8746], ["Sn", 0.3282, 0.1296, 0.8845], ["Sn", 0.8821, 0.9817, 0.8153], ["Sc", 0.2762, 0.8596, 0.7614], ["O", 0.4848, 0.8382, 0.6746], ["O", 0.0262, 0.703, 0.9078], ["Sn", 0.3446, 0.3525, 0.7018], ["O", 0.9939, 0.3131, 0.6834], ["Sc", 0.5515, 0.1374, 0.714], ["O", 0.8378, 0.1726, 0.9638], ["O", 0.0024, 0.8329, 0.6855], ["O", 0.6603, 0.9744, 0.9096], ["O", 0.5109, 0.4966, 0.964], ["Sc", 0.8579, 0.361, 0.6595], ["Sn", 0.5116, 0.36, 0.7543], ["O", 0.1752, 0.1769, 0.6822], ["Sn", 0.6268, 0.9793, 0.7634], ["Sc", 0.1529, 0.6681, 0.8776], ["O", 0.9656, 0.2475, 0.7646], ["Sc", 0.4825, 0.658, 0.6581], ["O", 0.1549, 0.6667, 0.6904], ["O", 0.3684, 0.1895, 0.7268], ["O", 0.326, 0.1755, 0.9641], ["O", 0.8286, 0.4643, 0.7948], ["O", 0.3073, 0.8064, 0.9065], ["Sc", 0.8576, 0.8386, 0.6594], ["O", 0.1345, 0.7029, 0.7906], ["Sc", 0.6658, 0.0049, 0.6577], ["O", 0.1795, 0.3404, 0.7304], ["Sn", 0.6657, 0.8566, 0.8763], ["O", 0.3346, 0.6815, 0.6295], ["Sn", 0.0323, 0.1868, 0.6549], ["O", 0.9094, 0.8066, 0.7963], ["O", 0.8267, 0.6772, 0.6286], ["O", 0.6647, 0.3425, 0.629], ["O", 0.1304, 0.0101, 0.9002], ["O", 0.1194, 0.8404, 0.7364], ["Sc", 0.0111, 0.3417, 0.9374], ["O", 0.9956, 0.0094, 0.6287], ["O", 0.3283, 0.2943, 0.9106], ["O", 0.7214, 0.869, 0.7571], ["O", 0.0065, 0.5031, 0.9643], ["O", 0.3133, 0.0011, 0.8515], ["Sn", 0.2945, 0.8166, 0.6606], ["O", 0.8182, 0.6487, 0.7363], ["Sc", 0.4699, 0.1716, 0.6529], ["Sn", 0.9639, 0.6511, 0.7103], ["O", 0.9887, 0.1669, 0.9181], ["O", 0.3436, 0.0062, 0.6819], ["O", 0.4618, 0.9628, 0.7388], ["O", 0.6726, 0.8252, 0.9642], ["O", 0.3929, 0.2859, 0.8539], ["Sc", 0.509, 0.3213, 0.939], ["O", 0.8339, 0.6648, 0.9648], ["O", 0.5075, 0.5196, 0.6285], ["O", 0.6599, 0.3298, 0.9645], ["O", 0.1752, 0.8349, 0.6294], ["O", 0.8454, 0.8803, 0.856], ["Sc", 0.6688, 0.5126, 0.6573], ["O", 0.4998, 0.0095, 0.6285], ["O", 0.1561, 0.3233, 0.9632], ["O", 0.6541, 0.1751, 0.6748], ["O", 0.3218, 0.5204, 0.6861], ["Sc", 0.1563, 0.2709, 0.7767], ["Sn", 0.1553, 0.681, 0.9389], ["Sc", 0.3084, 0.1481, 0.8173], ["O", 0.3519, 0.0056, 0.7966], ["Sc", 0.9599, 0.8207, 0.8871], ["O", 0.3287, 0.1667, 0.6262], ["Sn", 0.9535, 0.6586, 0.8107], ["Sc", 0.884, 0.8367, 0.7527], ["O", 0.112, 0.511, 0.9091], ["Sn", 0.424, 0.9216, 0.8292], ["Sc", 0.1642, 0.0068, 0.7078]]}, "structure_after_r2scan": {"lattice_angstrom": [[9.228, 5.328, 0.0], [-9.228, 5.328, 0.0], [0.0, 0.0, 46.219]], "sites_fractional": [["Si", 0.9992, 0.4991, 0.5936], ["Si", 0.1689, 0.8332, 0.5941], ["Si", 0.002, 0.0022, 0.5926], ["Si", 0.1679, 0.3347, 0.5926], ["Si", 0.3317, 0.6679, 0.5936], ["Si", 0.332, 0.1667, 0.5921], ["Si", 0.5009, 0.5025, 0.5932], ["Si", 0.6672, 0.8344, 0.5931], ["Si", 0.4994, 0.0005, 0.5927], ["Si", 0.6674, 0.3358, 0.5929], ["Si", 0.8338, 0.6685, 0.5931], ["Si", 0.8365, 0.1692, 0.5928], ["C", 0.1659, 0.6663, 0.58], ["C", 0.3334, 0.9996, 0.5792], ["C", 0.1664, 0.1677, 0.5789], ["C", 0.3341, 0.5024, 0.58], ["C", 0.5, 0.8339, 0.5799], ["C", 0.5007, 0.3353, 0.5796], ["C", 0.6675, 0.6688, 0.5794], ["C", 0.8339, 0.0012, 0.5797], ["C", 0.6681, 0.1682, 0.5801], ["C", 0.8336, 0.5016, 0.5797], ["C", 0.0022, 0.8348, 0.5804], ["C", 0.0009, 0.334, 0.5792], ["Si", 0.1665, 0.6665, 0.5389], ["Si", 0.3331, 0.9994, 0.5385], ["Si", 0.1663, 0.1666, 0.5383], ["Si", 0.3334, 0.5005, 0.5387], ["Si", 0.4998, 0.8331, 0.5387], ["Si", 0.5004, 0.334, 0.5386], ["Si", 0.6667, 0.667, 0.5386], ["Si", 0.8333, 0.0002, 0.5386], ["Si", 0.667, 0.167, 0.5387], ["Si", 0.8332, 0.5003, 0.5387], ["Si", 0.0007, 0.8335, 0.5389], ["Si", 0.0, 0.3333, 0.5385], ["C", 0.1667, 0.5, 0.5249], ["C", 0.3333, 0.8333, 0.5249], ["C", 0.1667, 1.0, 0.5249], ["C", 0.3333, 0.3333, 0.5249], ["C", 0.5, 0.6667, 0.5249], ["C", 0.5, 0.1667, 0.5249], ["C", 0.6667, 0.5, 0.5249], ["C", 0.8333, 0.8333, 0.5249], ["C", 0.6667, 1.0, 0.5249], ["C", 0.8333, 0.3333, 0.5249], ["C", 0.0, 0.6667, 0.5249], ["C", 0.0, 0.1667, 0.5249], ["Si", 0.1667, 0.5, 0.484], ["Si", 0.3333, 0.8333, 0.484], ["Si", 0.1667, 1.0, 0.484], ["Si", 0.3333, 0.3333, 0.484], ["Si", 0.5, 0.6667, 0.484], ["Si", 0.5, 0.1667, 0.484], ["Si", 0.6667, 0.5, 0.484], ["Si", 0.8333, 0.8333, 0.484], ["Si", 0.6667, 1.0, 0.484], ["Si", 0.8333, 0.3333, 0.484], ["Si", 0.0, 0.6667, 0.484], ["Si", 0.0, 0.1667, 0.484], ["C", 0.1667, 0.6667, 0.4703], ["C", 0.3333, 0.0, 0.4703], ["C", 0.1667, 0.1667, 0.4703], ["C", 0.3333, 0.5, 0.4703], ["C", 0.5, 0.8333, 0.4703], ["C", 0.5, 0.3333, 0.4703], ["C", 0.6667, 0.6667, 0.4703], ["C", 0.8333, 0.0, 0.4703], ["C", 0.6667, 0.1667, 0.4703], ["C", 0.8333, 0.5, 0.4703], ["C", 0.0, 0.8333, 0.4703], ["C", 0.0, 0.3333, 0.4703], ["Si", 0.1667, 0.6667, 0.4295], ["Si", 0.3333, 0.0, 0.4295], ["Si", 0.1667, 0.1667, 0.4295], ["Si", 0.3333, 0.5, 0.4295], ["Si", 0.5, 0.8333, 0.4295], ["Si", 0.5, 0.3333, 0.4295], ["Si", 0.6667, 0.6667, 0.4295], ["Si", 0.8333, 0.0, 0.4295], ["Si", 0.6667, 0.1667, 0.4295], ["Si", 0.8333, 0.5, 0.4295], ["Si", 0.0, 0.8333, 0.4295], ["Si", 0.0, 0.3333, 0.4295], ["C", 1.0, 0.5, 0.416], ["C", 0.1667, 0.8333, 0.416], ["C", 0.0, 0.0, 0.416], ["C", 0.1667, 0.3333, 0.416], ["C", 0.3333, 0.6667, 0.416], ["C", 0.3333, 0.1667, 0.416], ["C", 0.5, 0.5, 0.416], ["C", 0.6667, 0.8333, 0.416], ["C", 0.5, 1.0, 0.416], ["C", 0.6667, 0.3333, 0.416], ["C", 0.8333, 0.6667, 0.416], ["C", 0.8333, 0.1667, 0.416], ["Si", 1.0, 0.5, 0.375], ["Si", 0.1667, 0.8333, 0.375], ["Si", 0.0, 0.0, 0.375], ["Si", 0.1667, 0.3333, 0.375], ["Si", 0.3333, 0.6667, 0.375], ["Si", 0.3333, 0.1667, 0.375], ["Si", 0.5, 0.5, 0.375], ["Si", 0.6667, 0.8333, 0.375], ["Si", 0.5, 1.0, 0.375], ["Si", 0.6667, 0.3333, 0.375], ["Si", 0.8333, 0.6667, 0.375], ["Si", 0.8333, 0.1667, 0.375], ["C", 0.1667, 0.6667, 0.3614], ["C", 0.3333, 0.0, 0.3614], ["C", 0.1667, 0.1667, 0.3614], ["C", 0.3333, 0.5, 0.3614], ["C", 0.5, 0.8333, 0.3614], ["C", 0.5, 0.3333, 0.3614], ["C", 0.6667, 0.6667, 0.3614], ["C", 0.8333, 0.0, 0.3614], ["C", 0.6667, 0.1667, 0.3614], ["C", 0.8333, 0.5, 0.3614], ["C", 0.0, 0.8333, 0.3614], ["C", 0.0, 0.3333, 0.3614], ["H", 0.1667, 0.6667, 0.3382], ["H", 0.3333, 0.0, 0.3382], ["H", 0.1667, 0.1667, 0.3382], ["H", 0.3333, 0.5, 0.3382], ["H", 0.5, 0.8333, 0.3382], ["H", 0.5, 0.3333, 0.3382], ["H", 0.6667, 0.6667, 0.3382], ["H", 0.8333, 0.0, 0.3382], ["H", 0.6667, 0.1667, 0.3382], ["H", 0.8333, 0.5, 0.3382], ["H", 0.0, 0.8333, 0.3382], ["H", 0.0, 0.3333, 0.3382], ["Si", 0.9993, 0.4997, 0.0007], ["Si", 0.1668, 0.834, 0.9998], ["Si", 0.9972, 0.9971, 0.9997], ["Si", 0.1658, 0.3309, 0.9994], ["Si", 0.3306, 0.6668, 0.9984], ["Si", 0.3319, 0.1653, 0.0001], ["Si", 0.5, 0.4965, 0.9997], ["Si", 0.6646, 0.8287, 0.9999], ["Si", 0.5006, 0.9993, 0.0002], ["Si", 0.6665, 0.3311, 0.9998], ["Si", 0.8341, 0.6649, 0.9999], ["Si", 0.8312, 0.1658, 1.0], ["C", 0.1657, 0.6665, 0.0135], ["C", 0.3332, 0.9997, 0.0133], ["C", 0.1646, 0.1646, 0.0132], ["C", 0.3327, 0.4994, 0.012], ["C", 0.4987, 0.8305, 0.0129], ["C", 0.4989, 0.3309, 0.0137], ["C", 0.666, 0.6639, 0.0136], ["C", 0.8311, 0.9981, 0.0131], ["C", 0.6668, 0.1658, 0.0138], ["C", 0.833, 0.4984, 0.0135], ["C", 0.9997, 0.8329, 0.0133], ["C", 0.9997, 0.3323, 0.0132], ["Si", 0.1667, 0.6668, 0.0543], ["Si", 0.3333, 0.0001, 0.0542], ["Si", 0.1663, 0.1663, 0.0542], ["Si", 0.3333, 0.5001, 0.0537], ["Si", 0.4996, 0.8324, 0.054], ["Si", 0.4998, 0.3328, 0.0543], ["Si", 0.6664, 0.666, 0.0543], ["Si", 0.8327, 0.9996, 0.0542], ["Si", 0.6668, 0.1666, 0.0544], ["Si", 0.8332, 0.4997, 0.0543], ["Si", 1.0, 0.8333, 0.0542], ["Si", 0.9999, 0.3331, 0.0543], ["C", 0.1667, 0.5, 0.068], ["C", 0.3333, 0.8333, 0.068], ["C", 0.1667, 1.0, 0.068], ["C", 0.3333, 0.3333, 0.068], ["C", 0.5, 0.6667, 0.068], ["C", 0.5, 0.1667, 0.068], ["C", 0.6667, 0.5, 0.068], ["C", 0.8333, 0.8333, 0.068], ["C", 0.6667, 1.0, 0.068], ["C", 0.8333, 0.3333, 0.068], ["C", 0.0, 0.6667, 0.068], ["C", 0.0, 0.1667, 0.068], ["Si", 0.1667, 0.5, 0.109], ["Si", 0.3333, 0.8333, 0.109], ["Si", 0.1667, 1.0, 0.109], ["Si", 0.3333, 0.3333, 0.109], ["Si", 0.5, 0.6667, 0.109], ["Si", 0.5, 0.1667, 0.109], ["Si", 0.6667, 0.5, 0.109], ["Si", 0.8333, 0.8333, 0.109], ["Si", 0.6667, 1.0, 0.109], ["Si", 0.8333, 0.3333, 0.109], ["Si", 0.0, 0.6667, 0.109], ["Si", 0.0, 0.1667, 0.109], ["C", 0.1667, 0.6667, 0.1226], ["C", 0.3333, 0.0, 0.1226], ["C", 0.1667, 0.1667, 0.1226], ["C", 0.3333, 0.5, 0.1226], ["C", 0.5, 0.8333, 0.1226], ["C", 0.5, 0.3333, 0.1226], ["C", 0.6667, 0.6667, 0.1226], ["C", 0.8333, 0.0, 0.1226], ["C", 0.6667, 0.1667, 0.1226], ["C", 0.8333, 0.5, 0.1226], ["C", 0.0, 0.8333, 0.1226], ["C", 0.0, 0.3333, 0.1226], ["Si", 0.1667, 0.6667, 0.1634], ["Si", 0.3333, 0.0, 0.1634], ["Si", 0.1667, 0.1667, 0.1634], ["Si", 0.3333, 0.5, 0.1634], ["Si", 0.5, 0.8333, 0.1634], ["Si", 0.5, 0.3333, 0.1634], ["Si", 0.6667, 0.6667, 0.1634], ["Si", 0.8333, 0.0, 0.1634], ["Si", 0.6667, 0.1667, 0.1634], ["Si", 0.8333, 0.5, 0.1634], ["Si", 0.0, 0.8333, 0.1634], ["Si", 0.0, 0.3333, 0.1634], ["C", 1.0, 0.5, 0.1769], ["C", 0.1667, 0.8333, 0.1769], ["C", 0.0, 0.0, 0.1769], ["C", 0.1667, 0.3333, 0.1769], ["C", 0.3333, 0.6667, 0.1769], ["C", 0.3333, 0.1667, 0.1769], ["C", 0.5, 0.5, 0.1769], ["C", 0.6667, 0.8333, 0.1769], ["C", 0.5, 1.0, 0.1769], ["C", 0.6667, 0.3333, 0.1769], ["C", 0.8333, 0.6667, 0.1769], ["C", 0.8333, 0.1667, 0.1769], ["Si", 1.0, 0.5, 0.2179], ["Si", 0.1667, 0.8333, 0.2179], ["Si", 0.0, 0.0, 0.2179], ["Si", 0.1667, 0.3333, 0.2179], ["Si", 0.3333, 0.6667, 0.2179], ["Si", 0.3333, 0.1667, 0.2179], ["Si", 0.5, 0.5, 0.2179], ["Si", 0.6667, 0.8333, 0.2179], ["Si", 0.5, 1.0, 0.2179], ["Si", 0.6667, 0.3333, 0.2179], ["Si", 0.8333, 0.6667, 0.2179], ["Si", 0.8333, 0.1667, 0.2179], ["C", 0.1667, 0.6667, 0.2315], ["C", 0.3333, 0.0, 0.2315], ["C", 0.1667, 0.1667, 0.2315], ["C", 0.3333, 0.5, 0.2315], ["C", 0.5, 0.8333, 0.2315], ["C", 0.5, 0.3333, 0.2315], ["C", 0.6667, 0.6667, 0.2315], ["C", 0.8333, 0.0, 0.2315], ["C", 0.6667, 0.1667, 0.2315], ["C", 0.8333, 0.5, 0.2315], ["C", 0.0, 0.8333, 0.2315], ["C", 0.0, 0.3333, 0.2315], ["H", 0.1667, 0.6667, 0.2547], ["H", 0.3333, 0.0, 0.2547], ["H", 0.1667, 0.1667, 0.2547], ["H", 0.3333, 0.5, 0.2547], ["H", 0.5, 0.8333, 0.2547], ["H", 0.5, 0.3333, 0.2547], ["H", 0.6667, 0.6667, 0.2547], ["H", 0.8333, 0.0, 0.2547], ["H", 0.6667, 0.1667, 0.2547], ["H", 0.8333, 0.5, 0.2547], ["H", 0.0, 0.8333, 0.2547], ["H", 0.0, 0.3333, 0.2547], ["O", 0.1709, 0.3356, 0.6279], ["O", 0.6943, 0.1437, 0.789], ["O", 0.8625, 0.0209, 0.6767], ["O", 0.9885, 0.4851, 0.6284], ["O", 0.4844, 0.1407, 0.9108], ["O", 0.6113, 0.4863, 0.9102], ["Sn", 0.8346, 0.3233, 0.7653], ["Sc", 0.8204, 0.9986, 0.9394], ["O", 0.8418, 0.1707, 0.6296], ["O", 0.28, 0.6386, 0.7497], ["O", 0.4857, 0.4666, 0.734], ["O", 0.9921, 0.0008, 0.9638], ["Sc", 0.1547, 0.15, 0.9377], ["O", 0.4638, 0.8073, 0.7925], ["O", 0.3197, 0.6711, 0.9629], ["O", 0.4988, 0.3363, 0.677], ["O", 0.604, 0.9418, 0.8468], ["Sc", 0.4822, 0.9624, 0.9257], ["O", 0.6588, 0.2852, 0.7411], ["Sn", 0.28, 0.6063, 0.7946], ["O", 0.8279, 0.4974, 0.6793], ["O", 0.2747, 0.6819, 0.8376], ["O", 0.2152, 0.407, 0.7995], ["Sc", 0.6805, 0.6512, 0.9416], ["O", 0.0868, 0.0871, 0.8071], ["Sc", 0.462, 0.4449, 0.8823], ["O", 0.5069, 0.0014, 0.9654], ["Sn", 0.1748, 0.508, 0.715], ["O", 0.6687, 0.8397, 0.6293], ["O", 0.1688, 0.8355, 0.9644], ["Sc", 0.9421, 0.147, 0.7177], ["O", 0.0284, 0.035, 0.7361], ["O", 0.7905, 0.8119, 0.9087], ["O", 0.6709, 0.6774, 0.6747], ["O", 0.3589, 0.253, 0.7848], ["O", 0.7283, 0.066, 0.7279], ["O", 0.9769, 0.4753, 0.7323], ["O", 0.996, 0.6793, 0.8539], ["O", 0.5083, 0.641, 0.873], ["Sn", 0.3267, 0.1146, 0.8855], ["Sn", 0.8859, 0.9321, 0.8139], ["Sc", 0.2699, 0.8344, 0.7611], ["O", 0.4871, 0.8352, 0.6751], ["O", 0.0267, 0.6918, 0.9091], ["Sn", 0.3502, 0.3469, 0.7015], ["O", 0.0015, 0.3133, 0.684], ["Sc", 0.5436, 0.0994, 0.7123], ["O", 0.8376, 0.168, 0.964], ["O", 0.0014, 0.8255, 0.6862], ["O", 0.6572, 0.966, 0.9093], ["O", 0.5104, 0.4911, 0.9641], ["Sc", 0.8581, 0.3534, 0.6575], ["Sn", 0.5012, 0.3168, 0.7539], ["O", 0.1738, 0.1692, 0.6829], ["Sn", 0.6318, 0.9689, 0.7659], ["Sc", 0.1557, 0.6528, 0.8801], ["O", 0.9603, 0.2367, 0.7617], ["Sc", 0.487, 0.6544, 0.6573], ["O", 0.1579, 0.6628, 0.6906], ["O", 0.3691, 0.1642, 0.7252], ["O", 0.3266, 0.1729, 0.9643], ["O", 0.8243, 0.4467, 0.7965], ["O", 0.308, 0.7978, 0.9068], ["Sc", 0.8591, 0.8322, 0.6577], ["O", 0.1288, 0.6668, 0.7892], ["Sc", 0.6686, 0.9984, 0.6564], ["O", 0.1835, 0.3301, 0.7298], ["Sn", 0.6585, 0.8422, 0.8776], ["O", 0.3359, 0.6762, 0.6297], ["Sn", 0.0377, 0.1837, 0.6537], ["O", 0.9265, 0.782, 0.797], ["O", 0.8274, 0.6717, 0.6286], ["O", 0.666, 0.3354, 0.6293], ["O", 0.1267, 0.9978, 0.8996], ["O", 0.1156, 0.8364, 0.7381], ["Sc", 0.0081, 0.3348, 0.9388], ["O", 0.998, 0.0057, 0.6287], ["O", 0.3274, 0.2819, 0.9096], ["O", 0.7722, 0.898, 0.7779], ["O", 0.0067, 0.4992, 0.9646], ["O", 0.3156, 0.9835, 0.8526], ["Sn", 0.2975, 0.8084, 0.6586], ["O", 0.8247, 0.6468, 0.7359], ["Sc", 0.4741, 0.1666, 0.6521], ["Sn", 0.9613, 0.639, 0.7082], ["O", 0.989, 0.1626, 0.9184], ["O", 0.3462, 0.9935, 0.6821], ["O", 0.461, 0.9478, 0.7427], ["O", 0.6724, 0.8218, 0.964], ["O", 0.3836, 0.2613, 0.8527], ["Sc", 0.5109, 0.3147, 0.9402], ["O", 0.8331, 0.6639, 0.9647], ["O", 0.5089, 0.515, 0.6287], ["O", 0.6624, 0.3279, 0.9648], ["O", 0.1737, 0.8309, 0.6297], ["O", 0.8382, 0.8746, 0.8537], ["Sc", 0.6686, 0.507, 0.656], ["O", 0.5005, 0.003, 0.6288], ["O", 0.1565, 0.3192, 0.9634], ["O", 0.6589, 0.1661, 0.6755], ["O", 0.3303, 0.5158, 0.6869], ["Sc", 0.1469, 0.2454, 0.7723], ["Sn", 0.157, 0.6754, 0.9409], ["Sc", 0.2945, 0.1189, 0.8184], ["O", 0.3357, 0.9709, 0.7981], ["Sc", 0.9608, 0.8055, 0.8894], ["O", 0.3316, 0.1634, 0.6268], ["Sn", 0.9644, 0.632, 0.8132], ["Sc", 0.9195, 0.8307, 0.753], ["O", 0.1162, 0.5042, 0.91], ["Sn", 0.417, 0.895, 0.83], ["Sc", 0.1711, 0.9988, 0.7059]]}, "definitions": "The barrier for holes is the channel's valence edge less the insulator's, and that for electrons is the insulator's conduction edge less the channel's. By our own rule, the glass's valence edge passes over one filled level for every 20 anions, which in oxides usually puts it 0.2 to 0.7 eV under the highest, and with nitrogen can put it further. Its conduction edge passes over up to as many empty levels that are spread over fewer than ten atoms.", "notes_on_the_results": {"why_null": "Most of this design's stacks have no gap, so charge can cross their interfaces and pin the line-up. The mean barriers are left null, as are those of each stack with no gap."}, "run_times": ["r²SCAN and HSE06 on the channel's crystal (8 atoms): 8 s on 16 vCPUs (Intel Xeon).", "melt, quench and vibrations of the glass with PET-MAD, 6 runs (108 atoms): 2,103 to 2,204 s each on 4 vCPUs (AMD EPYC).", "r²SCAN relaxation of the glass in the DFT code, 6 runs (108 atoms): 97 to 537 s each on 16 vCPUs (AMD EPYC).", "levels of the glass in the DFT code, once with HSE06 and twice with dielectric-dependent PBE0, 6 runs (108 atoms): 332 to 601 s each on 16 vCPUs (AMD EPYC, Intel Xeon).", "melt and quench of the insulator on the channel with PET-MAD, 10 runs (280 atoms): 701 to 1,412 s each on 16 vCPUs (AMD EPYC, Intel Xeon).", "r²SCAN relaxation of the stack in the DFT code, 10 runs (376 atoms): 295 to 664 s each on 16 vCPUs (AMD EPYC, Intel Xeon)."]}